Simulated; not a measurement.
{"formula": "LaPdZn2", "space_group": "Cmcm", "property": "optical response and colour of a metal", "method": {"name": "r²SCAN", "program": "dft", "known_error": "In our tests on 21 metals, its reflectance near 633 nm missed the measured one by 4 percentage points in the median, but by 19 to 28 in copper, TiN and AuAl₂, and in an earlier test by 38 in VN."}, "notes": ["The spectrum is that of independent particles, without local fields or spin–orbit coupling. The free electrons' damping isn't calculated, but taken as 0.1 eV. The transitions between bands are smeared by 0.1 eV, and their lifetimes, which would smooth peaks and dips, are left out.", "A reflectance is a flat surface's at normal incidence, and the colour is that of its mirror reflection in daylight. They and ε are means over polarisations. The film is free-standing and has that mean ε, and the sunlight is AM1.5G. The sphere is far smaller than the wavelength, and a value for a range is a mean over photon energy. The dip is the lowest clear local minimum from 390 to 750 nm, and its place is only rough.", "r²SCAN misplaces the f levels of La, so the transitions from or to them are unreliable.", "The lowest plasmon is taken as the first energy at which ε₁ rises through zero with an ε₂ under 2, or under 5 if that zero is sharp. The strongest peak of energy loss can lie far higher. Over 8 eV ε₁ often grazes zero, so the plasmon can be many eV wide, and another zero could have counted. Its energy hasn't been tested against measurement."], "values": {"unscreened_plasma_energy_of_free_electrons_eV": 4.09, "least_unscreened_plasma_energy_over_polarisations_eV": 3.13, "polarisation_of_plasmon_and_onset": "along a", "lowest_plasmon_eV": 12.04, "interband_onset_eV": null, "reflectance_percent": {"450 nm": 54, "550 nm": 59, "633 nm": 56, "650 nm": 55}, "permittivity_at_633_nm": {"ε1": -0.69, "ε2": 23}, "dip_in_reflectance": {"wavelength_nm": 670, "reflectance_percent": 54}, "interband_ε2": {"0.5 eV": 64, "0.75 eV": 43, "1 eV": 28, "1.25 eV": 26, "1.5 eV": 22, "2 eV": 23, "3 eV": 12, "5 eV": 6.0}, "plasmonic_quality_−ε1/ε2_at_633_nm": 0.03, "colour_CIELAB": {"L*": 81, "a*": -2, "b*": 4, "C*": 4}, "sunlight_absorbed_by_an_opaque_piece_percent": 40, "daylight_through_a_10_nm_film_percent": 22, "width_of_hyperbolic_range_eV": 0.0, "absorption_of_a_small_sphere_in_water_um2_per_um3": {"400 to 700 nm": 17, "700 to 1350 nm": 6.0}, "mean_interband_ε2_from_800_to_2500_nm": 34}, "structure": {"cell": {"a": 4.358, "b": 9.969, "c": 7.329}, "sites": [["La", "4c", 0, 0.07, 0.25], ["Pd", "4c", 0, 0.7882, 0.25], ["Zn", "8f", 0, 0.3553, 0.0593]], "relaxed_in": "r²SCAN", "starting_structure": "a calculated one from the Open Quantum Materials Database"}, "ground_state": {"method": "r²SCAN", "program": "dft", "energy_above_hull_meV_per_atom": 0, "magnetic_order": "none"}, "notes_on_the_results": {"notes": ["The free electrons' plasma energy is 4.09 eV (4.8 along a, 3.1 along b and 4.1 along c). The plasmon is given for light polarised along a, where the crystal conducts best. That polarisation's ε₁ first rises through zero at 4.54 eV, but with an ε₂ of 5.4 that is too damped to count as a plasmon. The lowest zero that is sharp, or has little loss, is the plasmon at 12.04 eV.", "For light polarised along a, the ε₂ of the transitions between bands is already over 1 at 0.3 eV, the lowest energy that is looked at, so no onset is given. A clear window, in which it stays under 1 just above the plasmon, is looked for only where the plasmon lies under 5 eV.", "At 633 nm, by axis, ε is −3.8 + 23i along a, 1.2 + 30i along b and 0.61 + 15i along c. Depending on the polarisation, it reflects 59% along a, 60% along b and 48% along c, a contrast of 11 points by the unrounded values.", "The absorption of a small sphere of it in water has no strong, clear peak between 0.5 and 5 eV, but rises to 84 μm² per μm³ by 5 eV. The sphere's plasmon needs ε₁ near −3.5 and a small ε₂.", "From 0.93 eV to 2.01 eV, ε₁ is negative for one polarisation and positive for another, and that is the widest of several such stretches. But to count as hyperbolic it has to be larger in size than ε₂ in both, and no such range is 0.05 eV wide. Within that stretch it comes nearest at 1.64 eV, where ε is −5.7 + 21i along a, 5.2 + 28i along b and −2.5 + 14i along c."]}, "run_times": {"this_property": ["r²SCAN single point with independent-particle optics (8 atoms, 400 k-points, 81 empty bands): 26 min on 4 vCPUs (AMD EPYC)."]}}